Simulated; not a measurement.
{"formula": "EuOsO4", "space_group": "P-1", "property": "magnetic ground state among collinear orders", "method": {"name": "r²SCAN", "program": "dft", "known_error": "On compounds whose moments are Eu's in our tests, it told rightly whether a magnet has a net moment or is an antiferromagnet in 40 of 65, gave a net moment to 25 of the 51 antiferromagnets, and gave moments to all 6 that have no magnetic order. Its competing phases and elements may have used any of our builds. Put on one zero, their energies agreed within 0.13 meV per atom in nine of ten, but about one magnetic run in fifty ended in another state."}, "notes": ["The moments are spins alone, and a site's is that within a sphere whose radius is about 0.4 of its atom's shortest bond. That holds only a third to three quarters of a 4d or 5d ion's spin.", "A label such as Eu2 counts that element's sites, in the structure's order.", "The polarisation is averaged over about 0.1 eV.", "r²SCAN can make the volume of a compound of divalent Eu 5% too small. It also binds trivalent Eu too weakly, by about 0.6 eV for each Eu atom beyond its usual error, in our test against measurement.", "r²SCAN can give a metal moments that are too large, or that the real one lacks, and can choose the wrong order."], "caution": "Some of these results are doubtful; see the notes after them.", "values": {"magnetic_order": "ferrimagnetic", "kind_of_order_is_decided_in_this_method": false, "net_moment_μB_per_formula_unit": 6.0, "magnetisation_T": 0.92, "site_moments_μB": {"Eu2": 6.1, "Eu1": 6.07, "Os1": 0.88, "Os2": -1.08, "O8": -0.13, "O1": -0.15, "O7": 0.03, "O6": -0.04}, "spin_polarisation_at_fermi_level_percent": 82, "list_of_orders": [{"order": "spins opposed in all of the Os–Os pairs at 3.71 Å, all at 3.76 Å, none at 5.91 Å, all at 5.94 Å, all of the Eu–Eu pairs at 3.77 Å and all of the Eu–Os pairs at 3.53 Å", "energy_meV_per_magnetic_atom": -103}, {"order": "spins opposed in all of the Os–Os pairs at 3.71 Å, all at 3.76 Å, all at 5.91 Å, none at 5.94 Å, all of the Eu–Eu pairs at 3.77 Å and all of the Eu–Os pairs at 3.53 Å", "energy_meV_per_magnetic_atom": -102}, {"order": "the ground state's order (spins opposed in all of the Os–Os pairs at 3.71 Å, all at 3.76 Å, all at 5.91 Å, none at 5.94 Å, none of the Eu–Eu pairs at 3.77 Å and half of the Eu–Os pairs at 3.53 Å)", "energy_meV_per_magnetic_atom": -102}, {"order": "Eu opposed to Os (spins opposed in none of the Os–Os pairs at 3.71 Å, none at 3.76 Å, none at 5.91 Å, none at 5.94 Å, none of the Eu–Eu pairs at 3.77 Å and all of the Eu–Os pairs at 3.53 Å) (0.6 μB on Os)", "energy_meV_per_magnetic_atom": -0.3}, {"order": "parallel spins (0.8 μB on Os)", "energy_meV_per_magnetic_atom": 0}]}, "structure": {"cell": {"a": 5.448, "b": 7.51, "c": 7.614, "alpha": 78.67, "beta": 86.77, "gamma": 89.87}, "sites": [["Eu", "2i", 0.2037, 0.4036, 0.318], ["Eu", "2i", 0.2601, 0.8979, 0.3685], ["Os", "2i", 0.2458, 0.2952, 0.8308], ["Os", "2i", 0.2814, 0.7982, 0.8335], ["O", "2i", 0.024, 0.8698, 0.6664], ["O", "2i", 0.0547, 0.3253, 0.6177], ["O", "2i", 0.0588, 0.7859, 0.0405], ["O", "2i", 0.1746, 0.5496, 0.8299], ["O", "2i", 0.3565, 0.0507, 0.8258], ["O", "2i", 0.4189, 0.2897, 0.0479], ["O", "2i", 0.465, 0.635, 0.3132], ["O", "2i", 0.4985, 0.1765, 0.3835]], "relaxed_in": "r²SCAN", "starting_structure": "a guess, made by putting other elements into another crystal's structure, and relaxing or resizing it with learned potentials"}, "ground_state": {"method": "r²SCAN", "program": "dft", "energy_above_hull_meV_per_atom": 0}, "notes_on_the_results": {"notes": ["By their coarse meshes of k-points, the list's energies can be several meV off.", "The crystal's relaxation moved far from the starting structure.", "The crystal's relaxation began in space group P2_1/c with 24 atoms in the primitive cell, and didn't keep that symmetry.", "Its Eu has a moment of about 6 μB, which marks it as trivalent, or nearly so. The real trivalent ion has no moment in its ground state, since its orbital moment, which is left out here, cancels its spin. r²SCAN also puts its one empty majority-spin 4f level at or just above the Fermi level, which closes any real gap or makes it far too narrow.", "The magnetic order is undecided, since the lowest states are too close to rank with confidence. One of them has opposed spins and no net moment, and the values are for another. Os spins are opposed in all of the Os1–Os2 pairs at 3.70 Å and in all at 3.73 Å. The pairs of Os spins that O bridges at over 140° are Os–O–Os at 3.70 to 3.79 Å (143 to 151°), all opposed.", "This is the lowest state found from 64 collinear starts. The list's distances and energies, per Eu or Os atom, are from rougher runs with fewer k-points, on one structure from earlier in the search, far from the final one. With the two compared states relaxed and with the full k-points, this state lies 97 meV per Eu or Os atom below parallel spins. The order that is lowest in the list has no final run to set against this one, so the pattern of the opposed spins is in doubt. The list leaves out further states, from −96 up.", "The minority spin has a gap of 0.80 eV, with the Fermi level within 0.05 eV of its lower edge. r²SCAN puts europium's filled 4f states too high, which often closes a gap, and then makes its magnetic order and spin polarisation unreliable. In that functional the crystal's electrons nearly fill whole bands, so the real one may well be a semiconductor.", "Its bands and formation energy have no values with spin–orbit coupling, since the run with it ended with other moments than the run without, which may or may not be the coupling's doing.", "The sizes of their spin moments in μB with the coupling, and in brackets without it, are: Eu 6.05 (6.09), Os 0.92 (0.88 to 1.08), O 0.00 to 0.16 (0.01 to 0.15), net 6.17 (6.00) per formula unit.", "The ground state leaves out spin–orbit coupling, which is strong on Os, and can change or remove the moments, and with them the order and any gap."]}}